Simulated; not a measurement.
{"formula": "RbNiPu2Se4", "space_group": "Cmcm", "property": "relaxed structure and formation energy", "method": {"name": "r²SCAN+rVV10", "program": "dft", "known_error": "On compounds of Pa to Cm in our tests, with or without rVV10, it missed over 50 measured formation enthalpies by 0.07 to 0.08 eV per atom and 147 volumes by 2.2% on average."}, "notes": ["A learned potential took the relaxation's first steps, and DFT finished it. No distortion of lower symmetry was looked for, except any that an order of spins or orbitals brings, so the crystal may be unstable against one.", "The values with spin–orbit coupling rest on a further run, with no atom moved and the spins started along c. All the others leave it out. With Pa to Cm we haven't tested the coupling's effect on the formation energy against measurement, and it can differ much between functionals and between programs.", "The hull is built from a list of measured and predicted phases of these elements, in the same method. Most of those were relaxed by a learned potential and then loosely by DFT, which in a few left the potential's cell as it was.", "In our tests the cohesive energies of 22 transition metals missed by 0.4 eV per atom on average, and a compound carries its elements' errors in proportion.", "In our tests the cohesive energies of Th to Cm missed by up to 1 eV per atom.", "The density takes Pu's mass number as 244.", "The states at the Fermi level are averaged over about 0.1 eV.", "A label such as Se1 counts that element's sites, in the structure's order.", "Our list of phases has no other structure of this formula, so none was compared.", "A partly filled 5f shell has several states in r²SCAN, and a calculation can end in one that is up to 0.1 eV per atom above the lowest, with another gap and another ranking of the magnetic orders. In our tests, r²SCAN's volumes for metals with moments on plutonium ran from 6% too small to 10% too large.", "The moments on plutonium are the spins alone, without the orbital moment, which opposes the spin and is usually as large or larger. The real moments on plutonium, and their order, may be quite different, and in many such metals they vanish. With five 5f electrons plutonium's real moment is about 1 μB at most, and with six it is zero, so a larger spin here doesn't mean a larger real moment.", "Plutonium has no stable isotope, so this crystal is radioactive.", "DFT can miss strong correlation in the 5f bands of plutonium, so the real states at the Fermi level may be quite different.", "Without a U, r²SCAN+rVV10 can turn an insulating sulfide or selenide with moments into a metal, as r²SCAN did GaV₄S₈ in our tests, though most such metals had no gap in HSE06 either.", "r²SCAN+rVV10 can give a metal moments that are too large, or that the real one lacks, and can choose the wrong order."], "caution": "Some of these results are doubtful; see the notes after them.", "structure": {"cell": {"a": 4.155, "b": 14.52, "c": 14.178}, "sites": [["Rb", "4c", 0, 0.1061, 0.25], ["Ni", "4c", 0, 0.8406, 0.25], ["Pu", "8f", 0, 0.366, 0.0589], ["Se", "4a", 0, 0, 0], ["Se", "4c", 0, 0.424, 0.25], ["Se", "8f", 0, 0.2602, 0.6157]], "relaxed_in": "r²SCAN+rVV10", "before_relaxation": {"source": "a calculated one from the Alexandria database", "space_group": "Cmcm", "cell": {"a": 4.129, "b": 14.512, "c": 14.246}, "sites": [["Rb", "4c", 0, 0.1038, 0.25], ["Ni", "4c", 0, 0.8328, 0.25], ["Pu", "8f", 0, 0.3658, 0.0601], ["Se", "4a", 0, 0, 0], ["Se", "4c", 0, 0.4204, 0.25], ["Se", "8f", 0, 0.2608, 0.6116]]}}, "values": {"formation_energy_eV_per_atom": -1.53, "energy_above_hull_meV_per_atom": 29, "cohesive_energy_eV_per_atom": 4.52, "band_gap_eV": 0.0, "states_at_fermi_level_per_eV_per_atom": 0.35, "unenhanced_sommerfeld_coefficient_mJ_per_K2_per_mol_of_atoms": 0.81, "density_g_per_cm3": 7.36, "volume_Å3_per_atom": 26.73, "magnetic_order": "antiferromagnetic", "kind_of_order_is_decided_in_this_method": false, "net_moment_μB_per_formula_unit": 0.0, "formation_energy_with_spin_orbit_eV_per_atom": -1.505, "band_gap_with_spin_orbit_eV": 0.0, "states_at_fermi_level_with_spin_orbit_per_eV_per_atom": 0.41, "dimensions_of_bonding": 3, "is_polar": false, "nearest_neighbours_Å": {"Ni–Se": 2.4, "Pu–Se": 2.84, "Rb–Se": 3.36}, "neighbours": {"Rb": "8 Se (2 at 3.36, 4 at 3.42 and 2 at 3.87 Å) and 1 Ni at 3.86 Å [1 more Se at 4.62 Å]", "Ni": "4 Se at 2.40 Å [NiSe₄ tetrahedron, angles 105 to 119°]", "Pu": "6 Se at 2.84 to 2.97 Å [PuSe₆ octahedron, angles 84 to 96°]", "Se1": "4 Pu at 2.97 Å and 2 Rb at 3.87 Å", "Se2": "2 Ni at 2.40 Å (119° apart), 2 Pu at 2.84 Å and 2 Rb at 3.36 Å", "Se3": "1 Ni at 2.40 Å, 3 Pu (2 at 2.88 and 1 at 2.91 Å) and 2 Rb at 3.42 Å"}, "shortest_distances_of_other_pairs_Å": {"Ni–Pu": 3.43}, "lowest_mixture_of_other_formulas": [{"formula": "RbPuSe2", "space_group": "R-3m", "share_of_atoms": 0.5, "formation_energy_eV_per_atom": -1.82, "structure_is_by_analogy": true}, {"formula": "Pu2Se3", "space_group": "Pnma", "share_of_atoms": 0.312, "formation_energy_eV_per_atom": -1.929, "structure_is_from": "the Materials Project"}, {"formula": "Ni3Se2", "space_group": "R32", "share_of_atoms": 0.156, "formation_energy_eV_per_atom": -0.295, "structure_is_from": "the Materials Project"}, {"formula": "Ni", "share_of_atoms": 0.031}], "energy_above_that_mixture_meV_per_atom": 29}, "notes_on_the_results": {"notes": ["Through its 4 Se, Ni shares edges with 4 Pu, and corners with 2 Ni (Ni–Se–Ni 119°) and 2 Pu. Through its 6 Se, Pu shares edges with 2 Ni and 5 Pu, and corners with 1 Ni and 3 Pu (Pu–Se–Pu 145 to 180°). That count leaves out Rb.", "The formation energy is relative to bcc Rb, ferromagnetic fcc Ni, distorted δ-Pu (not its usual form, antiferromagnetic in r²SCAN+rVV10, unlike the real metal) and trigonal Se.", "The magnetic order is undecided, since the lowest states are too close to rank with confidence."]}, "run_times": {"relaxation_and_ground_state": ["The learned potential PET-OMat, first guess at the structure, which DFT may not use (16 atoms): 8 s on 4 vCPUs (Intel Xeon).", "r²SCAN+rVV10 single point, 25 runs (spin-polarised): from 54 s to 9.8 min (both of those: 16 atoms, 135 k-points, light settings) on 16 vCPUs, summing to 92 min.", "r²SCAN+rVV10 relaxation, 2 runs (spin-polarised): 4.9 min (16 atoms, 96 k-points, 6 steps) and 11 min (32 atoms, 120 k-points, 5 steps) on 16 vCPUs.", "r²SCAN+rVV10 single point with band energies (32 atoms, 120 k-points, bands at 61 k-points, spin-polarised): 14 min on 16 vCPUs (Intel Xeon).", "r²SCAN+rVV10 single point with density of states (32 atoms, 24 k-points, 192-point k-mesh for the density of states, spin-polarised): 3.4 min on 16 vCPUs (Intel Xeon).", "r²SCAN+rVV10+SOC single point with density of states (32 atoms, 24 k-points, 192-point k-mesh for the density of states): 1.9 h on 16 vCPUs (Intel Xeon).", "Together these used 64 vCPU-hours."]}}